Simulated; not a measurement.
{"molecule": "RhF(CO)3", "what": "The cross section and rate for the ionisation of tricarbonylfluororhodium by electrons, with its polarisability, in the gas", "formula": "C3FO3Rh", "ligands": {"CO": "carbonyl"}, "about": "Each species is calculated as one molecule in vacuum, in its lowest form found. Molecules are chosen to fill series, and some have never been made.", "series": ["The ions of MF(CO)3, in the gas", "The ions of Rh(CO)3X, in the gas", "The ions of RhF(CO)ₙ, in the gas"], "method": {"structure": "The lowest form found of the neutral, a singlet, from starts that the learned potential OrbMol-v2 proposed. It was relaxed in ωB97X-D3(BJ), in PySCF.", "cross_section": "The binary-encounter-Bethe (BEB) model of Kim and Rudd (Phys. Rev. A 50, 3954), a formula with no fitted constant, on the binding and kinetic energies of Hartree–Fock orbitals from PySCF 2.15.1. Those are in def2-TZVP. The level with the largest share (100%) of the orbital that ωB97X-D3(BJ)'s ion lacks is moved to ωB97M-V's vertical ionisation energy, as is any that lies above that, and the others keep Hartree–Fock's energies, which are often too deep. The rates depend strongly on those levels, so they're rougher than the peak. It's the total over all the ions that a collision gives, but leaves out excitation followed by autoionisation. Orbitals of like energies are listed together. Atoms beyond Ne have that basis uncontracted, and SBKJC core potentials, after Huo and Kim (Chem. Phys. Lett. 319, 576). Ionisation from those cores is left out.", "on_G₀W₀'s_levels": "The same sum, on ωB97X-D3(BJ)'s orbitals in that basis, with their binding energies from PySCF's G₀W₀ (density-fitted, by analytic continuation), and with no level moved. Each estimates a band of the photoelectron spectrum, without spin–orbit coupling, though beyond about 20 eV a real band often breaks up into satellites. Levels that DFT puts deeper than 40 eV only keep DFT's energies, and are marked so. A level's make-up is Löwdin's, in the free atoms' orbitals.", "dipole_and_polarisability": "ωB97M-V without its VV10 term, in PySCF, with all electrons in x2c-TZVPPall and diffuse functions. The polarisability is the electronic part alone, from the dipole in small static fields."}, "checks_against_measurements": ["On 1 measured peak cross section of a transition metal's compound, BEB on Hartree–Fock's levels is off by 0.30 Å² (2.0%), but that is too few to judge. BEB on G₀W₀'s levels is off by 9.7%.", "The rates, and the cross sections away from the peak, aren't checked.", "On 23 measured first photoelectron bands of transition metals' compounds (mostly closed shells), G₀W₀ is off by a mean of 0.25 eV (2.6%) and at most 0.7 eV, which passes the limit of 5% that was set beforehand. Their deeper levels aren't checked.", "On 16 measured polarisabilities (of hydrides, halides, three metallocenes and OsO4), ωB97M-V is off by a mean of 0.31 Å³ (3.6%), which passes the limit of 6% that was set beforehand, as do its trends. It had no case like this one, so this counts as unchecked."], "vertical_ionisation_energy_eV": {"ωB97M-V": 9.2, "PBE0-D3(BJ)": 9.25, "r²SCAN-D4": 9.32, "B2GP-PLYP-D3(BJ)": 9.48, "CCSD(T)": 9.33}, "Hartree–Fock_orbitals_[binding_eV,kinetic_eV,electrons]": [[10.8, 66.6, 2, "moved to the ionisation energy"], [11.4, 76.7, 2], [12.2, 70.5, 2], [12.4, 80.4, 2], [14.6, 76.7, 4], [14.9, 73.3, 2], [17.4, 52.0, 2], [18.4, 53.8, 8], [18.9, 52.7, 6], [20.1, 52.5, 2], [22.8, 71.0, 4], [23.3, 64.9, 2], [38.7, 105.2, 2], [42.3, 78.3, 6], [65.4, 64.8, 6], [102.9, 43.3, 2], [310.7, 436.2, 6], [563.2, 794.4, 6], [711.8, 1013.4, 2]], "BEB_cross_section_Å²": {"10 eV": 0.0762, "12 eV": 0.309, "15 eV": 1.03, "20 eV": 2.8, "30 eV": 6.86, "50 eV": 11.0, "70 eV": 12.6, "100 eV": 13.1, "200 eV": 11.6, "500 eV": 7.42, "1000 eV": 4.67}, "its_peak": {"eV": 100, "Å²": 13.1}, "BEB_rate_coefficient_for_Maxwellian_electrons_m³_per_s": {"kT = 2 eV": {"value": 1.9e-16, "with_the_methods'_highest_and_lowest_ionisation_energies": [1.7e-16, 1.9e-16]}, "kT = 3 eV": {"value": 1.6e-15, "with_the_methods'_highest_and_lowest_ionisation_energies": [1.5e-15, 1.6e-15]}, "kT = 5 eV": {"value": 1.1e-14, "with_the_methods'_highest_and_lowest_ionisation_energies": [1.1e-14, 1.1e-14]}, "kT = 10 eV": {"value": 6.8e-14, "with_the_methods'_highest_and_lowest_ionisation_energies": [6.7e-14, 6.8e-14]}}, "on_G₀W₀'s_levels": {"G₀W₀_levels_[binding_eV,kinetic_eV,electrons,make-up]": [[9.1, 65.8, 2, "79% Rh 4d"], [9.7, 78.1, 2, "55% Rh 4d, 29% F 2p"], [10.4, 69.7, 2, "86% Rh 4d"], [10.6, 83.6, 2, "53% F 2p, 37% Rh 4d"], [12.6, 76.6, 4, "74% F 2p"], [12.8, 71.5, 2, "41% F 2p, 39% Rh 4d"], [15.5, 52.8, 2, "39% C 2s, 28% C 2p"], [16.6, 53.7, 4, "63% O 2p, 31% C 2p"], [16.8, 59.6, 2, "43% O 2p"], [17.4, 54.2, 8, "61% O 2p, 30% C 2p"], [17.7, 57.5, 2, "37% O 2p"], [19.7, 68.0, 2, "43% O 2p, 24% C 2s"], [20.2, 72.3, 2, "58% O 2p, 21% O 2s"], [20.4, 62.0, 2, "34% O 2p, 27% C 2s"], [32.9, 106.4, 2, "94% F 2s"], [35.5, 78.9, 2, "57% O 2s"], [36.4, 79.8, 4, "57% O 2s"], [56.9, 65.6, 2, "100% Rh 4p", "DFT's"], [58.2, 65.1, 4, "98% Rh 4p", "DFT's"], [91.2, 43.9, 2, "96% Rh 4s", "DFT's"], [284.1, 435.3, 6, "99% C 1s", "DFT's"], [526.4, 793.7, 6, "100% O 1s", "DFT's"], [670.9, 1012.9, 2, "100% F 1s", "DFT's"]], "BEB_cross_section_Å²": {"10 eV": 0.104, "12 eV": 0.671, "15 eV": 1.88, "20 eV": 4.45, "30 eV": 9.25, "50 eV": 13.8, "70 eV": 15.4, "100 eV": 15.8, "200 eV": 13.7, "500 eV": 8.61, "1000 eV": 5.38}, "its_peak": {"eV": 94, "Å²": 15.8}, "BEB_rate_coefficient_for_Maxwellian_electrons_m³_per_s": {"kT = 2 eV": 3.4e-16, "kT = 3 eV": 2.7e-15, "kT = 5 eV": 1.7e-14, "kT = 10 eV": 9.4e-14}, "agreement": "Its first level, at 9.13 eV, is 1% below ωB97M-V's vertical ionisation energy without its spin–orbit shift. Its peak is 20% above that on Hartree–Fock's levels, and its rate at kT = 3 eV is 70% above theirs."}, "in_ωB97M-V": {"dipole_moment_D": 3.1, "mean_polarisability_Å³": 11.5}, "atoms_in_ωB97X-D3(BJ)_Å": "Rh 0.000 0.000 0.000; F -1.182 -0.651 -1.412; C 1.122 0.619 1.335; O 1.813 1.000 2.155; C 1.474 -0.892 -0.931; O 2.298 -1.417 -1.489; C -1.571 0.832 0.823; O -2.494 1.294 1.271", "run_times": ["ωB97X-D3(BJ) relaxations of a neutral species, with its vibrations, and its single points in four functionals and with spin–orbit coupling, and its ions at that structure, its Hartree–Fock orbitals and its dipole in small fields, in PySCF (8 atoms): 1,050 s on 8 vCPUs (Intel Xeon).", "ωB97X-D3(BJ) single points of a neutral and its cation, with the neutral's Hartree–Fock orbitals and G0W0 levels, in PySCF (8 atoms): 72 s on 8 vCPUs (Intel Xeon)."]}